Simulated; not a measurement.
{"reaction": "W(NtBu)2(OtBu)2 → W(NtBu)2(OH)(OtBu) + Me2C=CH2", "what": "Loss of an alkene from OtBu in bis(tert-butoxo)bis(tert-butylimido)tungsten, in the gas", "ligands": {"NtBu": "tert-butylimido", "OtBu": "tert-butoxo", "OH": "hydroxo"}, "about": "Each species is calculated as one uncharged molecule in vacuum, in its lowest form found, whatever its form in a real solid, liquid or vapour. Molecules are chosen to fill series, and some have never been made.", "method": {"program": "The DFT code, in Gaussian basis sets, with all electrons and scalar relativity (X2C).", "structures": "Shapes, conformers and spins were searched with the learned potential OrbMol-v2. The lowest few of each spin were then relaxed in PBE0-D3(BJ), which also gave the harmonic vibrations. That used x2c-TZVPPall on C and H, and the energies' basis on other atoms.", "energies": "Single points on those structures, each with a search for lower electronic states, in x2c-TZVPPall (quadruple zeta from K on) with added diffuse functions, and with no counterpoise correction. Open shells are unrestricted, and so is a singlet where that lowers it. Each species has the spin that is lowest in ωB97M-V, which is the main method. ωB97M(2) is a double hybrid.", "thermal_terms": "An ideal gas at 1 bar, of rigid rotors with PBE0-D3(BJ)'s unscaled harmonic vibrations. The entropy of modes under about 100 cm⁻¹ is damped by Grimme's formula. Only one conformer counts, so entropies and free energies of floppy molecules are rough. All the methods share these terms, and the spin–orbit shift.", "charges_and_bond_orders": "Intrinsic charges and spin populations come from the DFT code's own form of intrinsic atomic orbitals, and bond orders are Wiberg–Mayer indices in similar orbitals.", "spin_orbit_coupling": "Its shift is that of self-consistent two-component PBE0, in a triple-zeta basis with spin–orbit core potentials on heavy atoms. A light degenerate radical has its first-order lowering instead, and a free F, Cl or Br atom has its hydride's shift plus that lowering (an atom's from the DFT code's built-in PBE atom)."}, "check_against_measurements": "This kind of step is unchecked, as the check had no such case. On 16 measured enthalpies of reductive elimination (of H2, CH4, SiH4 or a halogen, mostly from groups 13 and 14), ωB97M-V is off by a mean of 11 kJ/mol (3.7%), and passes the marks that were set beforehand.", "check_of_the_search": "Of 139 random reactions that were searched again, with 2.5 times the effort and other random starts, 0 of 263 species and 2 of 32 saddles came out over 4 kJ/mol lower. The largest fall in a barrier was 41 kJ/mol (13%). The reaction enthalpies moved by a mean of 0.1 kJ/mol (0.04%). That leaves out 1 whose repeat hadn't ended.", "products_less_reactants": {"enthalpy_at_298_K_kJ_per_mol": {"ωB97M-V": 76.4, "PBE0-D3(BJ)": 81.5, "r²SCAN-D4": 77.6, "ωB97M(2)": 80.8}, "agreement": "The 4 values agree on its sign. They span 5 kJ/mol, or 7% of ωB97M-V's.", "its_parts_kJ_per_mol": {"ωB97M-V electronic energy": 86.0, "spin–orbit shift": 0.0, "PBE0-D3(BJ) zero-point energy": -11.2, "heating to 298 K": 1.7}, "PBE0-D3(BJ)_entropy_at_298_K_J_per_mol_K": 200, "ωB97M-V_Gibbs_energy_at_1_bar_kJ_per_mol": {"298 K": 17, "500 K": -26, "700 K": -70}, "D3(BJ)_dispersion's_part_of_PBE0's_value_kJ_per_mol": 25.2}, "barrier": {"path": "One step, in the reactant's spin, in which a hydrogen moves from the alkyl group's second carbon to the ligand's donor atom, whose bond to that group breaks. No other mechanism was searched, and one may be faster.", "search": "It's the lowest found in 48 tries with the learned potential OrbMol-v2, refined in ωB97M-V. It was followed downhill to both sides in ωB97M-V too.", "check_against_measurements": "This kind of step is unchecked, as the check had no such case. A check on 9 measured activation energies (of β-hydride elimination from alkyls of B, Al and Ga, and of the decay of SiH4, Si2H6 and GeH4) missed its marks, as only 5 gave a saddle in PBE0. With ωB97M-V added for such saddles, 9 of the same cases give one, and ωB97M-V is off by a mean of 10 kJ/mol (6.3%), and most on Si2H6, whose saddle lies under its products. Its changes between like molecules are 83% off, and too few are clear for a verdict.", "notes": ["PBE0-D3(BJ) gave no saddle here that could be followed down to both sides, so for this barrier the structures and vibrations of the saddle and the reactants are ωB97M-V's."], "from_the_separate_reactants_to_the_saddle_without_tunnelling": {"enthalpy_at_298_K_kJ_per_mol": {"ωB97M-V": 219.1, "PBE0-D3(BJ)": 210.7, "r²SCAN-D4": 192.4, "ωB97M(2)": 223.8}, "agreement": "The 4 values agree on its sign. They span 31 kJ/mol, or 14% of ωB97M-V's.", "its_parts_kJ_per_mol": {"ωB97M-V electronic energy": 239.0, "spin–orbit shift": -0.3, "ωB97M-V zero-point energy": -20.6, "heating to 298 K": 1.0}, "ωB97M-V_entropy_at_298_K_J_per_mol_K": 17, "ωB97M-V_Gibbs_energy_at_1_bar_kJ_per_mol": {"298 K": 214, "500 K": 211, "700 K": 208}, "D3(BJ)_dispersion's_part_of_PBE0's_value_kJ_per_mol": -1.6}, "saddle_in_ωB97M-V_with_PBE0's_charges_and_orders": {"imaginary_wavenumber_cm⁻¹": 915, "breaking": [{"bond": "C–H", "length_Å": 1.197, "order": 0.58}, {"bond": "O–C", "length_Å": 2.529, "order": 0.08}], "forming": [{"bond": "O–H", "length_Å": 1.569, "order": 0.17}], "moving_hydrogen's_intrinsic_charge_e": 0.33, "centre's_intrinsic_charge_e": 1.65, "atoms_Å": "W 0.000 0.000 0.000; C -1.879 2.445 2.423; C -0.469 1.846 2.469; C -0.147 1.410 3.901; C 0.543 2.902 2.019; N -0.402 0.687 1.608; H -2.613 1.718 2.776; H -2.131 2.726 1.399; H -1.952 3.332 3.055; H -0.179 2.258 4.588; H 0.848 0.965 3.940; H -0.865 0.661 4.242; H 0.503 3.787 2.659; H 1.553 2.491 2.057; H 0.339 3.200 0.991; C -0.549 1.601 -3.550; C -0.230 2.268 -2.210; C 1.000 3.167 -2.353; C -1.430 3.101 -1.750; N 0.036 1.252 -1.229; H 0.298 0.999 -3.882; H -1.410 0.941 -3.443; H -0.767 2.347 -4.317; H 0.825 3.950 -3.093; H 1.863 2.581 -2.670; H 1.239 3.637 -1.398; H -1.214 3.583 -0.796; H -1.668 3.874 -2.484; H -2.302 2.459 -1.622; C 3.476 0.795 -0.025; C 3.005 -0.589 -0.455; C 2.931 -0.688 -1.973; C 3.919 -1.668 0.111; O 1.712 -0.828 0.099; H 2.793 1.557 -0.405; H 4.477 1.001 -0.408; H 3.499 0.860 1.064; H 2.242 0.062 -2.363; H 3.914 -0.527 -2.419; H 2.572 -1.675 -2.267; H 3.552 -2.654 -0.172; H 3.940 -1.607 1.199; H 4.936 -1.552 -0.267; C -2.651 -1.472 2.369; C -3.336 -1.563 1.081; C -3.367 -2.754 0.326; C -3.954 -0.330 0.547; O -1.267 -1.227 -0.334; H -2.330 -2.434 2.758; H -1.780 -0.796 2.221; H -3.294 -0.955 3.086; H -3.147 -3.679 0.844; H -2.359 -2.341 -0.168; H -4.094 -2.810 -0.476; H -4.094 -0.385 -0.529; H -3.362 0.543 0.813; H -4.936 -0.238 1.025"}}, "rates": {"method": "Transition-state theory for this one path, with no tunnelling or recrossing. It's capped where the step or its reverse would outrun the collisions of hard spheres 5 Å across. It's the forward rate alone, in the high-pressure limit, so a small molecule at a reactor's pressure can be far slower, and a surface far faster. The rates aren't checked against measurements, and an error of 10 kJ/mol changes one 8-fold at 300 °C. The methods share their entropies, whose error can be tenfold too, and isn't in the spread.", "200 °C": {"log10_of_the_rate_per_s": {"ωB97M-V": -10.3, "PBE0-D3(BJ)": -9.4, "r²SCAN-D4": -7.4, "ωB97M(2)": -10.9}, "spread_across_methods_in_powers_of_ten": 3.5, "in_ωB97M-V": {"set_by": "the saddle", "ΔH_kJ_per_mol": 219, "log10_of_the_prefactor_of_exp(−ΔH/RT)_per_s": 13.9}}, "300 °C": {"log10_of_the_rate_per_s": {"ωB97M-V": -6.0, "PBE0-D3(BJ)": -5.3, "r²SCAN-D4": -3.6, "ωB97M(2)": -6.5}, "spread_across_methods_in_powers_of_ten": 2.9, "in_ωB97M-V": {"set_by": "the saddle", "ΔH_kJ_per_mol": 220, "log10_of_the_prefactor_of_exp(−ΔH/RT)_per_s": 14.0}}, "400 °C": {"log10_of_the_rate_per_s": {"ωB97M-V": -3.0, "PBE0-D3(BJ)": -2.4, "r²SCAN-D4": -0.9, "ωB97M(2)": -3.4}, "spread_across_methods_in_powers_of_ten": 2.4, "in_ωB97M-V": {"set_by": "the saddle", "ΔH_kJ_per_mol": 220, "log10_of_the_prefactor_of_exp(−ΔH/RT)_per_s": 14.0}}}, "species": [{"species": "W(NtBu)2(OtBu)2", "name": "bis(tert-butoxo)bis(tert-butylimido)tungsten", "formula": "C16H36N2O2W", "spin": "singlet", "starts_relaxed": {"by the learned potential": 48, "by DFT, until clearly higher": 2}, "in_PBE0-D3(BJ)": {"bonds_to_the_centre": [{"ligand": "NtBu", "count": 2, "distances_Å": {"W–N": 1.749}, "bond_order": 1.81, "relaxed_force_constant_N_per_m": 747, "ligand's_intrinsic_charge_e": -0.45}, {"ligand": "OtBu", "count": 2, "distances_Å": {"W–O": 1.881}, "bond_order": 0.85, "relaxed_force_constant_N_per_m": 398, "ligand's_intrinsic_charge_e": -0.36}], "angles_degrees": {"N–W–N": [110], "N–W–O": [109], "O–W–O": [110]}, "centre's_charge_e": {"intrinsic": 1.63, "Bader": 2.71}, "dipole_moment_D": 0.86, "highest_filled_level_eV": -6.2, "orbital_gap_eV": 5.92, "zero_point_energy_kJ_per_mol": 1325.6, "entropy_at_298_K_J_per_mol_K": 757, "strongest_harmonic_infrared_bands_[cm⁻¹,km/mol]": [[1010, 599], [1209, 389], [1311, 464], [3048, 216], [3135, 426]], "atoms_Å": "W 0.000 0.000 0.000; C 0.745 -3.436 -1.747; C -0.547 -2.626 -1.648; C -1.150 -2.437 -3.039; C -1.545 -3.349 -0.745; N -0.258 -1.336 -1.098; H 0.550 -4.423 -2.170; H 1.192 -3.563 -0.759; H 1.468 -2.925 -2.386; H -0.449 -1.908 -3.687; H -2.065 -1.848 -2.976; H -1.385 -3.402 -3.495; H -1.796 -4.330 -1.154; H -2.463 -2.765 -0.653; H -1.126 -3.485 0.252; C 0.970 -0.600 3.899; C 0.315 -1.423 2.790; C 1.210 -2.607 2.428; C -1.051 -1.926 3.254; N 0.148 -0.586 1.641; H 1.116 -1.205 4.797; H 1.940 -0.226 3.568; H 0.345 0.257 4.154; H 1.368 -3.252 3.295; H 0.754 -3.198 1.633; H 2.181 -2.253 2.076; H -1.533 -2.502 2.463; H -1.700 -1.087 3.511; H -0.948 -2.563 4.136; C 2.468 0.408 -2.646; C 2.792 0.663 -1.183; C 3.635 1.916 -1.022; C 3.486 -0.539 -0.562; O 1.581 0.902 -0.474; H 1.798 -0.448 -2.739; H 1.976 1.279 -3.081; H 3.378 0.204 -3.213; H 4.586 1.811 -1.548; H 3.107 2.780 -1.428; H 3.839 2.101 0.033; H 2.864 -1.430 -0.665; H 3.666 -0.362 0.500; H 4.444 -0.728 -1.050; C -2.347 1.973 1.969; C -2.676 1.464 0.576; C -3.507 0.192 0.642; C -3.386 2.531 -0.240; O -1.463 1.177 -0.112; H -3.260 2.185 2.528; H -1.768 1.226 2.514; H -1.757 2.888 1.908; H -3.690 -0.190 -0.363; H -4.468 0.382 1.124; H -2.979 -0.574 1.213; H -2.761 3.421 -0.321; H -3.593 2.162 -1.245; H -4.331 2.811 0.231"}}, {"species": "W(NtBu)2(OH)(OtBu)", "name": "(tert-butoxo)bis(tert-butylimido)(hydroxo)tungsten", "formula": "C12H28N2O2W", "spin": "singlet", "starts_relaxed": {"by the learned potential": 48, "by DFT, until clearly higher": 2}, "in_PBE0-D3(BJ)": {"bonds_to_the_centre": [{"ligand": "NtBu", "count": 2, "distances_Å": {"W–N": 1.747}, "bond_order": 1.83, "relaxed_force_constant_N_per_m": 759, "ligand's_intrinsic_charge_e": -0.44}, {"ligand": "OH", "count": 1, "distances_Å": {"W–O": 1.911}, "bond_order": 0.84, "relaxed_force_constant_N_per_m": 384, "ligand's_intrinsic_charge_e": -0.41}, {"ligand": "OtBu", "count": 1, "distances_Å": {"W–O": 1.88}, "bond_order": 0.86, "relaxed_force_constant_N_per_m": 404, "ligand's_intrinsic_charge_e": -0.36}], "angles_degrees": {"N–W–N": [112], "N–W–O": [107, 108, 109, 110], "O–W–O": [112]}, "centre's_charge_e": {"intrinsic": 1.64, "Bader": 2.69}, "dipole_moment_D": 1.16, "highest_filled_level_eV": -6.49, "orbital_gap_eV": 6.1, "zero_point_energy_kJ_per_mol": 1031.2, "entropy_at_298_K_J_per_mol_K": 668, "strongest_harmonic_infrared_bands_[cm⁻¹,km/mol]": [[666, 243], [1010, 356], [1209, 184], [1308, 471], [3137, 231]], "atoms_Å": "W 0.000 0.000 0.000; C 0.963 3.512 1.182; C 0.383 2.377 2.023; C -1.036 2.723 2.472; C 1.268 2.133 3.245; N 0.340 1.172 1.250; H 0.345 3.688 0.301; H 1.970 3.259 0.846; H 1.012 4.437 1.761; H -1.036 3.628 3.085; H -1.678 2.888 1.606; H -1.456 1.905 3.059; H 2.280 1.869 2.935; H 0.868 1.313 3.844; H 1.319 3.029 3.868; C -2.173 0.933 -3.329; C -1.327 1.684 -2.301; C -0.174 2.401 -3.001; C -2.195 2.693 -1.553; N -0.779 0.730 -1.384; H -1.565 0.195 -3.854; H -2.998 0.413 -2.840; H -2.591 1.627 -4.062; H 0.461 1.682 -3.519; H -0.555 3.121 -3.729; H 0.438 2.934 -2.271; H -2.629 3.417 -2.246; H -3.008 2.186 -1.030; H -1.600 3.233 -0.816; O 1.652 -0.741 -0.612; H 2.430 -0.640 -0.065; C -2.286 -2.541 -0.975; C -2.365 -1.945 0.421; C -3.469 -0.904 0.506; C -2.562 -3.031 1.465; O -1.125 -1.314 0.737; H -2.100 -1.757 -1.712; H -1.476 -3.270 -1.030; H -3.220 -3.043 -1.233; H -3.298 -0.116 -0.230; H -4.442 -1.357 0.309; H -3.489 -0.454 1.499; H -3.499 -3.564 1.293; H -2.587 -2.594 2.464; H -1.742 -3.748 1.422"}}, {"species": "Me2C=CH2", "name": "isobutene", "formula": "C4H8", "smiles": "C=C(C)C", "spin": "singlet"}], "run_times": ["search over shapes, conformers and spins, with the learned potential OrbMol-v2, 3 runs (12 to 57 atoms): 18 to 1,084 s each on 4 vCPUs (AMD EPYC, Intel Xeon).", "PBE0-D3(BJ) relaxations and vibrations, in the DFT code, 2 runs (45 to 57 atoms): 808 to 1,154 s each on 32 vCPUs (AMD EPYC).", "single points in four functionals, with PBE0's charges and bond orders, in the DFT code, 4 runs (45 to 57 atoms): 249 to 576 s each on 32 vCPUs (AMD EPYC).", "PBE0-D3(BJ) relaxations and vibrations, in the DFT code (12 atoms): 16 s on 4 vCPUs (AMD EPYC).", "single points in four functionals, with PBE0's charges and bond orders, in the DFT code (12 atoms): 53 s on 4 vCPUs (AMD EPYC).", "PBE0 single points without and with spin–orbit coupling, in the DFT code, 4 runs (45 to 57 atoms): 45 to 128 s each on 16 vCPUs (AMD EPYC, Intel Xeon).", "PBE0 single points without and with spin–orbit coupling, in the DFT code (12 atoms): 4 s on 4 vCPUs (AMD EPYC).", "search for the saddle point, with the learned potential OrbMol-v2 (57 atoms): 3,018 s on 4 vCPUs (AMD EPYC).", "PBE0-D3(BJ) saddle search and vibrations, in the DFT code (57 atoms): 2,306 s on 32 vCPUs (AMD EPYC).", "ωB97M-V saddle search, relaxations and vibrations, in the DFT code (57 atoms): 314 s on one H200."]}